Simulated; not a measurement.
{"subject": "A step of wet etching: the Si–O bond of Si(OH)₃–OH, attacked in water by F⁻, with 4 further water molecules", "context": "The molecule can be a dissolved product of etching. The etchant is met in ammonium fluoride and buffered HF. Clusters and etchants are crossed systematically, so this needn't be a workable etch, and one step's rate isn't a film's etch rate.", "cluster_smiles": "O[Si:1](O)(O)[OH:2]", "etchant_smiles": "[F-:3]", "numbered_atoms": "1 is the centre, 2 leaves it, and 3 or an atom like it attacks. Protons on N, O, S and halogens are free to move, so the names are of the starting forms.", "total_charge": -1, "method": {"search": "A learned potential (OrbMol-v2), with a correction for the solvent that we fitted to DFT, searched at random for the complexes, intermediates and saddles, with protons passing directly or by way of the other molecules. It kept only paths on which the named etchant breaks the named bond, though a water may bind the centre too, and which leave the cluster's other bonds whole. So an attack by another of the molecules, on another bond or on a capping group may be faster. Most of that search ran on a quicker network that we taught to copy the potential, which then refined the lowest. All structures are closed shells, so no path by way of radicals, or of the solid's own electrons and holes, was searched.", "structures_and_vibrations": "B3LYP-D4 in PySCF, in a C-PCM continuum of water with SMD's radii (but at least 2 Å for metals), then converged the lowest candidates, followed each saddle downhill to both its ends by relaxations in short steps, and gave the vibrations, by differences of its forces. Its basis is def2-SVP on H to F, and def2-TZVP on heavier atoms without the main groups' f functions, with diffuse functions on N, chalcogens and halogens. Every structure, vibration and energy here is from DFT or beyond. ", "energies": "Final energies are single points by PySCF, in the def2-TZVPD basis with density fitting, in SMD's continuum of water at 25 °C, with SMD18's radii for Br and I and at least 2 Å for each metal. Elements past Kr have def2's scalar-relativistic core potentials, and there is no other relativity, no spin–orbit coupling and no counterpoise correction. The second continuum is C-PCM, with 1.2 times the van der Waals radii (1.32 Å for H, and at least 2.4 Å for metals) and no surface tensions. The values in a vacuum are on the same structures. There most ions with two or more negative charges don't bind their last electrons, which only the basis holds in. CCSD(T) is a composite estimate of its basis limit in a vacuum, with ωB97M-V's solvation energy added: Hartree–Fock in quadruple zeta, MP2's correlation extrapolated from triple and quadruple zeta (both by PySCF), and Psi4's DLPNO-CCSD(T) less its local MP2 in triple zeta, with its normal cut-offs, but for a tight one on pairs and looser ones on triples. The bases are jun-cc-pV(n+d)Z for H, B to F and Al to Cl, cc-pwCVnZ for the d block, and aug-cc-pwCVnZ less its highest diffuse shell for the heavier p block, with core potentials from Cu on. The d block's outer cores and the heavier p block's d shells are correlated, and other cores are frozen. On 14 small reactions of ours, the local approximation was 0.014 eV (0.6% of their mean size) from canonical CCSD(T) on average, and at most 0.04 eV (3%), and bound every complex a little too weakly.", "charges_and_bond_orders": "Charges, Wiberg's bond orders (both in intrinsic atomic orbitals) and frontier levels are ωB97M-V's in SMD. Atoms are numbered by their lines in that point's own structure, and angles are in degrees.", "free_energies": "A free energy adds to each method's energy the zero-point and thermal terms of a rigid rotor and harmonic oscillator, with Grimme's free-rotor entropy for soft modes, at 1 mol/L. Each state is the lowest arrangement that was found for it, with no symmetry number or entropy of conformers, so values are for one bond. Changes of conformer and of hydrogen bonds, the moves of protons away from an intermediate's centre or within the reactants' and products' complexes, and a metal's uptake of water are all taken to be fast.", "barriers_and_rates": "The barrier is the largest rise in free energy along the path, from the separate reactants, their complex, or any intermediate that is reached before that rise's top. B3LYP-D4, with estimated thermal terms, judges which minima off the path are so reached. But where such a minimum seemed deep enough to raise the barrier, and its way in lay within about 30 kJ/mol of that top, ωB97M-V at 25 °C settles it for all methods. Every method's barrier is along the path that is lowest by ωB97M-V, which needn't be its own lowest. Rates are Eyring's, with no tunnelling or recrossing. The continuum is that of pure water at 25 °C at every temperature, which is a rough stand-in for a hot or concentrated bath, and its own entropy is counted in the energy. Bringing molecules together costs a gas's entropy here, so a barrier from the separate reactants probably grows too fast with temperature, by roughly 15 kJ/mol in 100 K, and these rates give no reliable activation energy."}, "known_errors": "These calculations missed their check against measurements, in every method. On 31 measured rates of molecules in water, ωB97M-V's barriers are 13 kJ/mol (17%) off on average, which is over a hundredfold in rate. It orders 49 of 53 clearly different pairs of molecules' rates rightly, but its differences are about as far off as the measured ones are large. Against 19 etch rates of Si, Ge and their compounds, each taken as one site's barrier, it's 27 kJ/mol (30%) off, and orders only 16 of 21 clear pairs rightly, so it doesn't predict selectivities. Its 22 activation energies are 30 kJ/mol (51%) too low on average. No molecule tested an oxidation, fluoride's attack on Si, or any bond of Si or Ge but Si–O, and nothing tested HfO₂, ZrO₂, a low-k film or any III–V compound but AlN. For Si–O bonds, ωB97M-V's barriers are 13 kJ/mol (19%) too high on average for four methylsiloxanes with H₃O⁺ and OH⁻, but 30 (30%) too low against six etch rates of silica. In our own tests, three new searches in place of the one, with an earlier and less thorough way of following them up, moved 102 barriers by 4 kJ/mol (6%) on average, 13 of them by over 10, and by at most 26. Converging and vibrating the structures again in a triple-zeta basis on every atom moved 21 smaller cases' barriers by 1.2 kJ/mol (1.4%) on average, and by at most 4. The forces leave out the grid's response. Adding it, on a finer grid, moved 34 structures' free energies by 0.3 kJ/mol on average (0.4% of a typical barrier), and by at most 3.", "separate_reactants": {"about": "The zero of every level is the cluster alone at 1 mol/L, and the etchant together with its waters at 1 mol/L, each in the continuum. The etchant's waters are arranged as in a further search, for forms with fewer hydrogen bonds, whose softer vibrations lower the free energy. ", "cluster": {"centre": "Si2", "centre's_charge": 1.97, "centre's_neighbours": [{"atoms": "Si2–O5", "group": "OH, which leaves", "length_ang": 1.635, "bond_order": 0.75, "charge": -0.92, "hydrogen_bonds_accepted": 0}, {"atoms": "Si2–O1", "group": "OH", "length_ang": 1.635, "bond_order": 0.75, "charge": -0.92, "hydrogen_bonds_accepted": 0, "angle_from_the_leaving_atom": 114}, {"atoms": "Si2–O3", "group": "OH", "length_ang": 1.635, "bond_order": 0.75, "charge": -0.92, "hydrogen_bonds_accepted": 0, "angle_from_the_leaving_atom": 101}, {"atoms": "Si2–O4", "group": "OH", "length_ang": 1.635, "bond_order": 0.75, "charge": -0.92, "hydrogen_bonds_accepted": 0, "angle_from_the_leaving_atom": 114}], "highest_filled_eV": -11.397, "lowest_empty_eV": 0.559}, "etchant_with_its_waters": {"molecules": "F⁻ + 4 H₂O", "highest_filled_eV": -11.175, "imaginary_modes_counted_as_real_per_cm": ["52i", "10i"]}}, "mechanism": "associative: the centre takes a new group, and the bond breaks afterwards", "lowest_path_found": [{"point": "the reactants' complex", "molecules": "SiH₄O₄ + F⁻ + 4 H₂O", "free_energy_at_25_C_kJ_per_mol": {"ωB97M-V": 23.1, "PBE0-D3(BJ)": 14.6, "r²SCAN-D4": 11.5, "LC-ωPBE-D3(BJ)": 27.2, "CCSD(T)": 27.5, "ωB97M-V in C-PCM": 11.1}, "energy_without_thermal_terms_by_ωB97M-V_kJ_per_mol": -61.9, "centre": "Si2", "centre's_charge": 1.93, "centre's_neighbours": [{"atoms": "Si2–O5", "group": "OH, which leaves", "length_ang": 1.643, "bond_order": 0.73, "charge": -0.92, "hydrogen_bonds_accepted": 0}, {"atoms": "Si2–O1", "group": "OH", "length_ang": 1.641, "bond_order": 0.75, "charge": -0.95, "hydrogen_bonds_accepted": 0, "angle_from_the_leaving_atom": 109}, {"atoms": "Si2–O3", "group": "OH", "length_ang": 1.632, "bond_order": 0.76, "charge": -0.96, "hydrogen_bonds_accepted": 0, "angle_from_the_leaving_atom": 103}, {"atoms": "Si2–O4", "group": "OH", "length_ang": 1.632, "bond_order": 0.77, "charge": -0.97, "hydrogen_bonds_accepted": 0, "angle_from_the_leaving_atom": 109}]}, {"point": "saddle 1", "what": "Between the two ends of its descents, Si2–F6 forms.", "unstable_mode_per_cm": "154i", "that_mode_mostly_changes": ["Si2–F6"], "free_energy_at_25_C_kJ_per_mol": {"ωB97M-V": 49.3, "PBE0-D3(BJ)": 53.7, "r²SCAN-D4": 45.2, "LC-ωPBE-D3(BJ)": 59.7, "CCSD(T)": 54.2, "ωB97M-V in C-PCM": 45.7}, "energy_without_thermal_terms_by_ωB97M-V_kJ_per_mol": -34.7, "centre": "Si2", "centre's_charge": 1.9, "centre's_neighbours": [{"atoms": "Si2–O5", "group": "OH, which leaves", "length_ang": 1.661, "bond_order": 0.71, "charge": -0.93, "hydrogen_bonds_accepted": 0}, {"atoms": "Si2–O1", "group": "OH", "length_ang": 1.688, "bond_order": 0.64, "charge": -0.95, "hydrogen_bonds_accepted": 0, "angle_from_the_leaving_atom": 94}, {"atoms": "Si2–O3", "group": "OH", "length_ang": 1.646, "bond_order": 0.75, "charge": -0.94, "hydrogen_bonds_accepted": 0, "angle_from_the_leaving_atom": 119}, {"atoms": "Si2–O4", "group": "OH", "length_ang": 1.665, "bond_order": 0.71, "charge": -0.93, "hydrogen_bonds_accepted": 0, "angle_from_the_leaving_atom": 119}, {"atoms": "Si2–F6", "group": "F", "length_ang": 2.144, "bond_order": 0.24, "charge": -0.65, "hydrogen_bonds_accepted": 2, "angle_from_the_leaving_atom": 81}]}, {"point": "intermediate 1", "what": "an adduct", "molecules": "SiH₄O₄F⁻ + 4 H₂O", "free_energy_at_25_C_kJ_per_mol": {"ωB97M-V": 40.0, "PBE0-D3(BJ)": 43.5, "r²SCAN-D4": 35.3, "LC-ωPBE-D3(BJ)": 50.0, "CCSD(T)": 41.7, "ωB97M-V in C-PCM": 34.0}, "energy_without_thermal_terms_by_ωB97M-V_kJ_per_mol": -55.9, "centre": "Si2", "centre's_charge": 1.9, "centre's_neighbours": [{"atoms": "Si2–O5", "group": "OH, which leaves", "length_ang": 1.679, "bond_order": 0.7, "charge": -0.93, "hydrogen_bonds_accepted": 0}, {"atoms": "Si2–O1", "group": "OH", "length_ang": 1.69, "bond_order": 0.66, "charge": -0.9, "hydrogen_bonds_accepted": 1, "angle_from_the_leaving_atom": 122}, {"atoms": "Si2–O3", "group": "OH", "length_ang": 1.693, "bond_order": 0.66, "charge": -0.9, "hydrogen_bonds_accepted": 1, "angle_from_the_leaving_atom": 119}, {"atoms": "Si2–O4", "group": "OH", "length_ang": 1.746, "bond_order": 0.56, "charge": -0.91, "hydrogen_bonds_accepted": 1, "angle_from_the_leaving_atom": 92}, {"atoms": "Si2–F6", "group": "F", "length_ang": 1.766, "bond_order": 0.45, "charge": -0.64, "hydrogen_bonds_accepted": 1, "angle_from_the_leaving_atom": 89}]}, {"point": "saddle 2", "what": "Between the two ends of its descents, Si2–O5 breaks and H12 moves from O3 to O5.", "unstable_mode_per_cm": "150i", "that_mode_mostly_changes": ["Si2–O5", "O5–H12"], "free_energy_at_25_C_kJ_per_mol": {"ωB97M-V": 88.3, "PBE0-D3(BJ)": 84.7, "r²SCAN-D4": 72.4, "LC-ωPBE-D3(BJ)": 99.3, "CCSD(T)": 93.1, "ωB97M-V in C-PCM": 74.3}, "energy_without_thermal_terms_by_ωB97M-V_kJ_per_mol": 4.1, "centre": "Si2", "centre's_charge": 1.95, "centre's_neighbours": [{"atoms": "Si2–O5", "group": "OH, which leaves", "length_ang": 2.534, "bond_order": 0.15, "charge": -0.91, "hydrogen_bonds_accepted": 2}, {"atoms": "Si2–O1", "group": "OH", "length_ang": 1.626, "bond_order": 0.78, "charge": -0.94, "hydrogen_bonds_accepted": 0, "angle_from_the_leaving_atom": 85}, {"atoms": "Si2–O3", "group": "OH", "length_ang": 1.647, "bond_order": 0.73, "charge": -0.93, "hydrogen_bonds_accepted": 0, "angle_from_the_leaving_atom": 75}, {"atoms": "Si2–O4", "group": "OH", "length_ang": 1.63, "bond_order": 0.77, "charge": -0.94, "hydrogen_bonds_accepted": 0, "angle_from_the_leaving_atom": 84}, {"atoms": "Si2–F6", "group": "F", "length_ang": 1.642, "bond_order": 0.56, "charge": -0.62, "hydrogen_bonds_accepted": 0, "angle_from_the_leaving_atom": 172}], "other_changing_bonds": [{"atoms": "O5–H12", "length_ang": 1.996, "bond_order": 0.04}]}, {"point": "the products' complex", "molecules": "SiH₂O₃F⁻ + 5 H₂O", "free_energy_at_25_C_kJ_per_mol": {"ωB97M-V": 40.4, "PBE0-D3(BJ)": 32.9, "r²SCAN-D4": 27.6, "LC-ωPBE-D3(BJ)": 48.6, "CCSD(T)": 41.5, "ωB97M-V in C-PCM": 29.7}, "energy_without_thermal_terms_by_ωB97M-V_kJ_per_mol": -46.5, "centre": "Si2", "centre's_charge": 1.92, "centre's_neighbours": [{"atoms": "Si2–O5", "group": "OH₂, which leaves", "length_ang": 3.69, "bond_order": 0, "charge": -0.8, "hydrogen_bonds_accepted": 1}, {"atoms": "Si2–O1", "group": "OH", "length_ang": 1.645, "bond_order": 0.73, "charge": -0.96, "hydrogen_bonds_accepted": 0}, {"atoms": "Si2–O3", "group": "O", "length_ang": 1.581, "bond_order": 0.97, "charge": -1.09, "hydrogen_bonds_accepted": 2}, {"atoms": "Si2–O4", "group": "OH", "length_ang": 1.648, "bond_order": 0.73, "charge": -0.96, "hydrogen_bonds_accepted": 0}, {"atoms": "Si2–F6", "group": "F", "length_ang": 1.633, "bond_order": 0.58, "charge": -0.61, "hydrogen_bonds_accepted": 0}]}], "barrier": {"at_25_C_kJ_per_mol": {"ωB97M-V": 88.3, "PBE0-D3(BJ)": 84.7, "r²SCAN-D4": 72.4, "LC-ωPBE-D3(BJ)": 99.3, "CCSD(T)": 93.1, "ωB97M-V in C-PCM": 74.3}, "range_over_the_methods_kJ_per_mol": 26.9, "that_range_as_percent_of_ωB97M-V's_barrier": 30, "by_ωB97M-V_it_runs": "from the separate reactants to saddle 2", "its_parts_by_ωB97M-V_kJ_per_mol": {"energy_in_a_vacuum": -76.1, "the_continuum": 80.2, "zero_point_energy": 14.5, "thermal_enthalpy": -10.9, "minus_T_times_entropy": 80.7}, "the_same_rise_by_the_structures'_B3LYP-D4_kJ_per_mol": 88.5}, "rates": [{"celsius": 25, "barrier_by_ωB97M-V_kJ_per_mol": 88.3, "log10_of_the_rate_per_second_with_1_mol_per_L_of_etchant": {"ωB97M-V": -2.7, "PBE0-D3(BJ)": -2.1, "r²SCAN-D4": 0.1, "LC-ωPBE-D3(BJ)": -4.6, "CCSD(T)": -3.5, "ωB97M-V in C-PCM": -0.2}, "log10_of_the_dilute_rate_constant_from_the_separate_reactants_by_ωB97M-V_L_per_mol_s": -2.7}, {"celsius": 80, "barrier_by_ωB97M-V_kJ_per_mol": 102.2, "log10_of_the_rate_per_second_with_1_mol_per_L_of_etchant": {"ωB97M-V": -2.2, "PBE0-D3(BJ)": -1.7, "r²SCAN-D4": 0.1, "LC-ωPBE-D3(BJ)": -3.9, "CCSD(T)": -2.9, "ωB97M-V in C-PCM": -0.2}}], "another_path": {"mechanism": "associative: the centre takes a new group, and the bond breaks afterwards", "points": ["the reactants' complex", "saddle 1", "intermediate 1", {"point": "saddle 3", "what": "Between the two ends of its descents, H14 moves from O10 to O5 and H22 moves from O7 to O10.", "unstable_mode_per_cm": "908i", "that_mode_mostly_changes": ["O7–H22", "O10–H22"], "free_energy_at_25_C_kJ_per_mol": {"ωB97M-V": 88.0, "PBE0-D3(BJ)": 79.5, "r²SCAN-D4": 67.3, "LC-ωPBE-D3(BJ)": 91.1, "CCSD(T)": 95.4, "ωB97M-V in C-PCM": 76.4}, "energy_without_thermal_terms_by_ωB97M-V_kJ_per_mol": 9.6, "note": "By ωB97M-V, with the thermal terms, it lies under a neighbouring minimum, and so is no barrier from that side.", "centre": "Si2", "centre's_charge": 1.91, "centre's_neighbours": [{"atoms": "Si2–O5", "group": "OH₂, which leaves", "length_ang": 1.863, "bond_order": 0.42, "charge": -0.75, "hydrogen_bonds_accepted": 0}, {"atoms": "Si2–O1", "group": "OH", "length_ang": 1.655, "bond_order": 0.74, "charge": -0.96, "hydrogen_bonds_accepted": 0, "angle_from_the_leaving_atom": 94}, {"atoms": "Si2–O3", "group": "OH", "length_ang": 1.677, "bond_order": 0.69, "charge": -0.93, "hydrogen_bonds_accepted": 0, "angle_from_the_leaving_atom": 86}, {"atoms": "Si2–O4", "group": "OH", "length_ang": 1.677, "bond_order": 0.69, "charge": -0.93, "hydrogen_bonds_accepted": 0, "angle_from_the_leaving_atom": 86}, {"atoms": "Si2–F6", "group": "F", "length_ang": 1.722, "bond_order": 0.49, "charge": -0.66, "hydrogen_bonds_accepted": 0, "angle_from_the_leaving_atom": 174}], "other_changing_bonds": [{"atoms": "O5–H14", "length_ang": 1.058, "bond_order": 0.6}, {"atoms": "O7–H22", "length_ang": 1.222, "bond_order": 0.43}, {"atoms": "O10–H14", "length_ang": 1.45, "bond_order": 0.25}, {"atoms": "O10–H22", "length_ang": 1.203, "bond_order": 0.44}]}, {"point": "intermediate 2", "what": "an adduct", "molecules": "SiH₅O₄F + OH⁻ + 3 H₂O", "free_energy_at_25_C_kJ_per_mol": {"ωB97M-V": 91.3, "PBE0-D3(BJ)": 85.1, "r²SCAN-D4": 74.8, "LC-ωPBE-D3(BJ)": 96.4, "CCSD(T)": 97.6, "ωB97M-V in C-PCM": 79.6}, "energy_without_thermal_terms_by_ωB97M-V_kJ_per_mol": 4.7, "centre": "Si2", "centre's_charge": 1.91, "centre's_neighbours": [{"atoms": "Si2–O5", "group": "OH₂, which leaves", "length_ang": 1.9, "bond_order": 0.39, "charge": -0.73, "hydrogen_bonds_accepted": 0}, {"atoms": "Si2–O1", "group": "OH", "length_ang": 1.644, "bond_order": 0.77, "charge": -0.97, "hydrogen_bonds_accepted": 0, "angle_from_the_leaving_atom": 94}, {"atoms": "Si2–O3", "group": "OH", "length_ang": 1.675, "bond_order": 0.69, "charge": -0.93, "hydrogen_bonds_accepted": 0, "angle_from_the_leaving_atom": 84}, {"atoms": "Si2–O4", "group": "OH", "length_ang": 1.675, "bond_order": 0.69, "charge": -0.93, "hydrogen_bonds_accepted": 0, "angle_from_the_leaving_atom": 85}, {"atoms": "Si2–F6", "group": "F", "length_ang": 1.716, "bond_order": 0.5, "charge": -0.66, "hydrogen_bonds_accepted": 0, "angle_from_the_leaving_atom": 174}]}, {"point": "saddle 4", "what": "Between the two ends of its descents, Si2–O5 breaks and H12 moves from O3 to O9.", "unstable_mode_per_cm": "777i", "that_mode_mostly_changes": ["O9–H12", "O3–H12"], "free_energy_at_25_C_kJ_per_mol": {"ωB97M-V": 90.6, "PBE0-D3(BJ)": 87.2, "r²SCAN-D4": 74.3, "LC-ωPBE-D3(BJ)": 96.5, "CCSD(T)": 97.3, "ωB97M-V in C-PCM": 81.3}, "energy_without_thermal_terms_by_ωB97M-V_kJ_per_mol": 15.5, "note": "By ωB97M-V, with the thermal terms, it lies under a neighbouring minimum, and so is no barrier from that side.", "centre": "Si2", "centre's_charge": 1.89, "centre's_neighbours": [{"atoms": "Si2–O5", "group": "OH₂, which leaves", "length_ang": 1.984, "bond_order": 0.34, "charge": -0.72, "hydrogen_bonds_accepted": 0}, {"atoms": "Si2–O1", "group": "OH", "length_ang": 1.676, "bond_order": 0.69, "charge": -0.93, "hydrogen_bonds_accepted": 0, "angle_from_the_leaving_atom": 83}, {"atoms": "Si2–O3", "group": "OH", "length_ang": 1.62, "bond_order": 0.83, "charge": -0.99, "hydrogen_bonds_accepted": 1, "angle_from_the_leaving_atom": 92}, {"atoms": "Si2–O4", "group": "OH", "length_ang": 1.676, "bond_order": 0.69, "charge": -0.93, "hydrogen_bonds_accepted": 0, "angle_from_the_leaving_atom": 83}, {"atoms": "Si2–F6", "group": "F", "length_ang": 1.713, "bond_order": 0.5, "charge": -0.65, "hydrogen_bonds_accepted": 0, "angle_from_the_leaving_atom": 172}], "other_changing_bonds": [{"atoms": "O3–H12", "length_ang": 1.19, "bond_order": 0.44}, {"atoms": "O9–H12", "length_ang": 1.231, "bond_order": 0.41}], "other_imaginary_modes_counted_as_real_per_cm": ["12i"]}, "the products' complex"], "barrier_at_25_C_kJ_per_mol": {"ωB97M-V": 91.3, "PBE0-D3(BJ)": 87.2, "r²SCAN-D4": 74.8, "LC-ωPBE-D3(BJ)": 96.5, "CCSD(T)": 97.6, "ωB97M-V in C-PCM": 81.3}}, "net_reaction": {"about": "That bond's reaction with the neutral reagent, between separate molecules in the continuum with no explicit water, each at 1 mol/L but for water, which is pure. Against eight measured equilibria, ωB97M-V's net reactions are 28 kJ/mol (109%) too favourable for the four in which HF replaces a borate's OH, and 6 (47%) off on average for the rest. Against the NBS tables (Wagman et al., J. Phys. Chem. Ref. Data 11, Suppl. 2, 1982), ωB97M-V in SMD hydrates a lone HF 14 kJ/mol (43%) too weakly, and a water 4 kJ/mol (16%) too strongly, which by itself makes the side with HF too high.", "smiles": "F + O[Si](O)(O)O >> O + O[Si](O)(O)F", "free_energy_at_25_C_kJ_per_mol": {"ωB97M-V": -34.2, "PBE0-D3(BJ)": -32.8, "r²SCAN-D4": -36.2, "LC-ωPBE-D3(BJ)": -33.0, "CCSD(T)": -35.1, "ωB97M-V in C-PCM": -31.8}, "energy_without_thermal_terms_by_ωB97M-V_kJ_per_mol": -40.0}, "other_saddles_or_held_points": {"about": "These are the structures' own B3LYP-D4 energies, with no thermal terms, above the reactants' complex. None is on the paths above.", "list": [{"between": ["the products' complex", "an adduct"], "is_a_saddle": true, "energy_kJ_per_mol": 87.0, "changing_bonds_ang": ["Si–O 2.15"]}, {"between": ["intermediate 2", "an adduct"], "is_a_saddle": true, "energy_kJ_per_mol": 92.0, "changing_bonds_ang": ["O–H 1.19", "O–H 1.23"]}]}, "starts_in_the_search": 8907, "series": ["Si–OH, with OH or OSiH₃ on the centre, in which what changes is the number of OSiH₃ groups on the centre", "Si–OH, with OH or F on the centre, in which what changes is the number of F groups on the centre", "Si(OH)₃ bound to a precursor's leftover group, in which what changes is the group that leaves", "Si–OH, with OH or CH₃ on the centre, in which what changes is the number of CH₃ groups on the centre", "Si(OH)₃–OH with each etchant"], "structures_ang": {"the separate cluster": ["O -0.570 -1.533 0.011", "Si 0.000 -0.001 0.001", "O -1.111 1.107 -0.460", "O 1.263 -0.134 -1.029", "O 0.416 0.558 1.480", "H -1.345 -1.737 0.555", "H -1.536 1.007 -1.324", "H 1.793 0.654 -1.218", "H 1.091 0.079 1.984"], "the reactants' complex": ["O -0.264 -1.924 0.925", "Si -1.409 -0.825 1.341", "O -2.333 -0.393 0.067", "O -0.735 0.450 2.104", "O -2.491 -1.544 2.346", "F 1.386 1.465 1.110", "O 2.056 -0.772 0.091", "O 0.278 2.810 -0.807", "O -1.037 0.698 -1.989", "O 1.136 -0.964 -2.485", "H 0.624 -1.587 0.644", "H -1.866 0.011 -0.719", "H 0.104 0.864 1.733", "H -2.163 -1.885 3.191", "H 2.920 -1.072 0.407", "H 1.899 0.138 0.490", "H 0.717 2.335 -0.045", "H -0.337 3.435 -0.394", "H -0.294 0.090 -2.217", "H -0.593 1.492 -1.600", "H 1.540 -0.936 -1.584", "H 0.863 -1.886 -2.608"], "saddle 1": ["O -3.013 1.542 1.715", "Si -1.951 0.636 0.766", "O -0.561 0.893 1.610", "O -2.142 1.479 -0.657", "O -2.781 -0.787 0.978", "F -0.759 -0.629 -0.490", "O 3.074 0.859 -0.970", "O 0.776 -2.585 0.341", "O 0.813 0.283 -2.379", "O 1.951 -0.232 1.334", "H -2.767 2.470 1.830", "H 0.286 0.455 1.363", "H -1.619 1.127 -1.391", "H -2.391 -1.514 0.473", "H 2.397 0.160 0.548", "H 3.137 1.824 -0.912", "H 0.316 -3.095 1.025", "H 0.115 -1.916 0.028", "H 0.920 -0.417 -3.040", "H 2.283 0.686 -1.542", "H 1.695 -1.137 1.052", "H 0.221 -0.104 -1.682"], "intermediate 1": ["O -0.598 -1.488 0.284", "Si -0.590 -0.627 -1.170", "O 0.377 0.756 -1.300", "O -1.968 0.307 -0.645", "O -1.407 -1.173 -2.532", "F 0.802 -1.610 -1.634", "O -1.947 1.515 1.771", "O 3.174 -1.310 -0.213", "O 1.511 -0.606 1.955", "O 0.743 1.990 1.198", "H -1.359 -1.268 0.842", "H 1.271 0.571 -1.624", "H -2.320 0.908 -1.317", "H -0.871 -1.750 -3.095", "H -2.015 1.091 0.873", "H -2.551 2.272 1.741", "H 2.727 -1.033 0.618", "H 2.419 -1.477 -0.811", "H 1.341 0.354 1.810", "H 0.781 -1.028 1.451", "H -0.186 1.949 1.521", "H 0.665 1.656 0.276"], "saddle 2": ["O -0.437 -0.455 1.839", "Si -0.133 -1.811 0.994", "O -1.337 -2.447 0.067", "O 1.402 -2.055 0.504", "O -0.270 -0.291 -1.030", "F -0.211 -2.909 2.212", "O -1.169 2.031 0.976", "O 3.071 0.008 -0.042", "O 1.106 1.773 -0.593", "O -2.579 0.883 -1.142", "H -0.686 0.412 1.431", "H -1.443 -1.875 -0.716", "H 1.969 -1.279 0.256", "H 0.113 -0.753 -1.789", "H -0.342 2.184 0.466", "H -1.811 1.752 0.283", "H 3.526 0.245 0.781", "H 1.194 2.293 -1.406", "H 0.538 0.924 -0.844", "H 2.451 0.762 -0.226", "H -3.245 0.249 -0.839", "H -1.707 0.359 -1.181"], "the products' complex": ["O 0.959 2.253 -0.897", "Si 1.426 1.273 0.339", "O 0.349 1.049 1.474", "O 2.076 -0.109 -0.278", "O -0.425 0.953 -2.836", "F 2.725 2.077 0.919", "O -1.662 -0.839 -1.219", "O -2.181 1.002 0.772", "O 0.384 -2.240 0.094", "O -0.061 -1.288 2.567", "H 0.460 1.812 -1.633", "H 0.215 -2.068 1.059", "H 1.539 -0.931 -0.180", "H -0.869 0.238 -2.304", "H -1.918 -0.200 -0.508", "H -0.975 -1.405 -0.802", "H -2.409 1.861 0.387", "H 0.177 0.486 -3.435", "H 0.624 -3.175 0.016", "H -1.214 1.084 1.049", "H 0.639 -1.469 3.211", "H 0.140 -0.365 2.202"], "saddle 3": ["O -1.274 0.769 -0.949", "Si -0.790 1.841 0.216", "O -1.384 1.680 1.776", "O 0.388 2.971 -0.166", "O 0.623 0.777 0.800", "F -2.056 2.930 -0.204", "O 0.291 -1.283 -1.728", "O -0.039 -1.451 2.101", "O -0.250 -3.160 0.014", "O 2.224 -0.077 -0.924", "H -0.696 -0.002 -1.198", "H -2.221 2.147 1.909", "H 0.022 3.773 -0.565", "H 1.343 0.479 0.085", "H 0.295 -1.460 -2.679", "H -0.023 -2.501 -0.716", "H -0.918 -1.368 2.500", "H 0.356 -0.045 1.306", "H 0.466 -3.813 0.004", "H -0.141 -2.130 1.380", "H 2.469 0.621 -1.549", "H 1.314 -0.694 -1.413"], "intermediate 2": ["O -1.264 0.733 -0.926", "Si -0.810 1.834 0.207", "O -1.398 1.693 1.770", "O 0.386 2.943 -0.173", "O 0.624 0.770 0.854", "F -2.064 2.919 -0.233", "O 0.198 -1.284 -1.706", "O -0.055 -1.458 2.083", "O -0.231 -3.143 0.002", "O 2.304 -0.085 -0.956", "H -0.680 -0.052 -1.192", "H -2.237 2.156 1.899", "H 0.038 3.742 -0.592", "H 1.333 0.512 0.180", "H 0.056 -1.494 -2.639", "H -0.047 -2.449 -0.736", "H -0.940 -1.379 2.469", "H 0.352 -0.073 1.333", "H 0.518 -3.756 -0.023", "H -0.144 -2.136 1.354", "H 2.550 0.602 -1.593", "H 1.511 -0.596 -1.381"], "saddle 4": ["O 2.524 0.755 0.047", "Si 0.905 1.186 0.100", "O -0.150 0.251 0.898", "O 0.342 2.367 -0.947", "O 0.811 0.049 -1.522", "F 1.150 2.304 1.375", "O -1.733 -0.516 -2.195", "O -1.555 1.065 3.002", "O -1.195 -1.765 0.056", "O 1.126 -2.553 -0.902", "H 3.040 1.153 0.763", "H -0.670 -0.742 0.498", "H 0.232 3.226 -0.515", "H -0.120 -0.034 -1.873", "H -1.722 -1.038 -1.337", "H -2.362 0.207 -2.050", "H -0.941 1.481 3.623", "H 1.083 -0.892 -1.336", "H -1.775 -2.150 0.727", "H -0.986 0.791 2.225", "H 0.238 -2.431 -0.450", "H 1.759 -2.716 -0.187"]}, "run_times": ["search by a learned potential (OrbMol-v2) plus a model of solvation, 2 runs (13 to 22 atoms): 417 to 1,194 s each on 16 vCPUs (AMD EPYC).", "convergence of saddles, with the descents to their ends, by B3LYP-D4 in C-PCM water, in PySCF, 6 runs (22 atoms): 387 to 966 s each on 8 vCPUs (AMD EPYC, Intel Xeon).", "relaxation of the lowest candidates by B3LYP-D4 in C-PCM water, in PySCF, 4 runs (22 atoms): 241 to 367 s each on 8 vCPUs (AMD EPYC).", "vibrations by B3LYP-D4 in C-PCM water, in PySCF, 8 runs (22 atoms): 380 to 579 s each on 16 vCPUs (AMD EPYC, Intel Xeon).", "def2-TZVPD single points in PySCF, in four functionals in SMD water, and in ωB97M-V also in C-PCM and a vacuum, 16 runs (2 to 22 atoms): 11 to 688 s each on 4 vCPUs (AMD EPYC, Intel Xeon).", "search by a learned potential (OrbMol-v2) plus a model of solvation, 4 runs (2 to 9 atoms): 10 to 208 s each on 4 vCPUs (AMD EPYC).", "relaxation of the lowest candidates by B3LYP-D4 in C-PCM water, in PySCF, 5 runs (2 to 13 atoms): 12 to 125 s each on 4 vCPUs (AMD EPYC).", "vibrations by B3LYP-D4 in C-PCM water, in PySCF, 5 runs (2 to 13 atoms): 7 to 176 s each on 4 vCPUs (AMD EPYC)."]}